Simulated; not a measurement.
{"formula": "TbCu3Fe4O12", "space_group": "Im-3", "property": "electronic permittivity and Born charges", "method": {"name": "HSE06 perturbation theory, with the ions held, on the structure from r²SCAN+U (U = 2.5 eV on Fe), in its magnetic order", "program": "our DFT code", "known_error": "In our tests of HSE06 on 15 magnetic insulators, beside four in which it gave no value or didn't finish, the electronic permittivity was typically 6% from the measured one, and no crystal's mean error was much over 10%, except in two compounds of Eu, whose values were 20 and 51% too high, but no tested crystal had 4f in the core."}, "notes": ["The indices and the reflectance, at normal incidence, hold well below the gap and above the vibrations, and the polarisability is by Clausius and Mossotti's relation.", "Tensors have x along a and y in the plane of a and b, and a Born tensor is that of the atom at its site's listed position, with a row for each direction of the field.", "The structure's stability wasn't tested in HSE06.", "The remaining notes are on the crystal's structure and ground state.", "The measured crystal that matches it was made under high pressure, and may be only metastable at normal pressure.", "Tb is calculated as trivalent, with its 4f electrons held in the core, so their moment and levels are left out. Its PAW file is pslibrary's, regenerated with an added f projector that was set by agreement with VASP.", "r²SCAN binds monovalent Cu in oxides too weakly against divalent Cu and the metal, by about 0.1 eV for each Cu atom in our test against measurement. So it makes Cu₂O unstable against CuO and Cu, though the real one is stable. Tb's filled 4f level can really lie above the anions' bands, and narrow the gap greatly.", "In our tests on oxides, the gap in r²SCAN with a U missed measured ones by 0.5 eV on average, and was about as often too wide as too narrow.", "r²SCAN+U can choose the wrong magnetic order, or give one to a crystal that really has none."], "caution": "Some of these results are doubtful; see the notes after them.", "values": {"electronic_permittivity": 7.81, "refractive_index": 2.79, "principal_refractive_indices": [2.795, 2.795, 2.795], "birefringence": 0.0, "reflectance_below_the_gap": 0.224, "electronic_polarisability_Å3_per_formula_unit": 33.1, "electronic_permittivity_tensor": [[7.81, 0, 0], [0, 7.81, 0], [0, 0, 7.81]], "born_charges_e": [{"site": "Tb", "mean": 4.38}, {"site": "Cu", "mean": 2.17, "tensor": [[3.59, 0, 0], [0, 1.25, 0], [0, 0, 1.68]]}, {"site": "Fe", "mean": 4.43, "tensor": [[4.43, -0.91, 0.33], [0.33, 4.43, -0.91], [-0.91, 0.33, 4.43]]}, {"site": "O", "mean": -2.39, "tensor": [[-3.04, 0, 0], [0, -1.75, 0.71], [0, 0.95, -2.37]]}]}, "structure": {"cell": {"a": 7.367}, "sites": [["Tb", "2a", 0, 0, 0], ["Cu", "6b", 0, 0.5, 0.5], ["Fe", "8c", 0.25, 0.25, 0.25], ["O", "24g", 0, 0.1649, 0.3086]], "relaxed_in": "r²SCAN+U (U = 2.5 eV on Fe)", "starting_structure": "a measured one from the Crystallography Open Database"}, "ground_state": {"method": "r²SCAN+U", "program": "our DFT code", "energy_above_hull_meV_per_atom": 19, "magnetic_order_without_4f_moments": "antiferromagnetic"}, "notes_on_the_results": {"notes": ["The field's first k-mesh was too coarse, so HSE06's response is from a finer one.", "Where the gap without exact exchange is narrow or closed, as it is here, HSE06's electronic permittivity can be far off."]}, "run_times": {"this_property": ["Our DFT code, HSE06 single point (40 atoms, 3×3×3 k-mesh, spin-polarised): 5.3 min on 16 vCPUs (AMD EPYC).", "Our DFT code, HSE06 DFPT permittivity and Born charges with their ground state, 2 runs (40 atoms, spin-polarised): 37 min (3×3×3 k-mesh) and 3.7 h (5×5×5 k-mesh, 6×6×6 k-mesh for the field's response in a reduced basis, 2×2×2 k-mesh for the exact exchange in that response) on 32 vCPUs (Intel Xeon).", "Our DFT code, PBEsol+U single point (40 atoms, 3×3×3 k-mesh, spin-polarised): 20 s on 4 vCPUs (AMD EPYC).", "Our DFT code, PBEsol+U single point (40 atoms, 5×5×5 k-mesh, spin-polarised): 15 s on 16 vCPUs (AMD EPYC).", "Our DFT code, PBEsol+U single point with band energies, 2 runs (40 atoms, 5×5×5 k-mesh, spin-polarised): 20 s (bands at 12 k-points) and 32 s (bands at 32 k-points) on 16 vCPUs (AMD EPYC).", "Together these used 140 vCPU-hours."]}}